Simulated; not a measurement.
{"formula": "CaCrTi(PO4)3", "space_group": "R3c", "property": "electronic permittivity and Born charges", "method": {"name": "HSE06 perturbation theory, with the ions held, on the structure from r²SCAN+U (U = 1 eV on Cr and 1.4 eV on Ti), in its magnetic order", "program": "dft", "known_error": "In our tests of HSE06 on 15 magnetic insulators, beside four in which it gave no value or didn't finish, the electronic permittivity was typically 6% from the measured one, and no crystal's mean error was much over 10%, except in two compounds of Eu, whose values were 20 and 51% too high."}, "notes": ["The indices and the reflectance, at normal incidence, hold well below the gap and above the vibrations, and the polarisability is by Clausius and Mossotti's relation. A single permittivity is a mean over directions, and the single index and the reflectance follow from the mean electronic permittivity. The principal indices are listed lowest first, and the birefringence is their spread.", "Tensors have x along a and y in the plane of a and b, and a Born tensor is that of the atom at its site's listed position, with a row for each direction of the field. An element's sites are numbered in the structure's order.", "The structure's stability wasn't tested in HSE06.", "The remaining notes are on the crystal's structure and ground state.", "In our tests on oxides, the gap in r²SCAN with a U missed measured ones by 0.5 eV on average, and was about as often too wide as too narrow.", "r²SCAN+U can choose the wrong magnetic order, or give one to a crystal that really has none."], "structure": {"cell": {"a": 8.529, "c": 21.72}, "sites": [["Ca", "6a", 0, 0, 0.0003], ["Cr", "6a", 0, 0, 0.1437], ["Ti", "6a", 0, 0, 0.352], ["P", "18b", 0.0007, 0.2894, 0.2477], ["O", "18b", 0.017, 0.2014, 0.1898], ["O", "18b", 0.0289, 0.1894, 0.9145], ["O", "18b", 0.1523, 0.4719, 0.9733], ["O", "18b", 0.166, 0.4801, 0.2501]], "relaxed_in": "r²SCAN+U (U = 1 eV on Cr and 1.4 eV on Ti)", "starting_structure": "a calculated one from the Materials Project"}, "values": {"electronic_permittivity": 3.1, "refractive_index": 1.76, "principal_refractive_indices": [1.754, 1.754, 1.777], "birefringence": 0.023, "reflectance_below_the_gap": 0.076, "electronic_polarisability_Å3_per_formula_unit": 22.4, "electronic_permittivity_tensor": [[3.08, 0, 0], [0, 3.08, 0], [0, 0, 3.16]], "born_charges_e": [{"site": "Ca", "mean": 2.56, "tensor": [[2.26, 0.1, 0], [-0.1, 2.26, 0], [0, 0, 3.18]]}, {"site": "Cr", "mean": 3.61, "tensor": [[3.55, 0.07, 0], [-0.07, 3.55, 0], [0, 0, 3.75]]}, {"site": "Ti", "mean": 5.67, "tensor": [[5.64, -0.08, 0], [0.08, 5.64, 0], [0, 0, 5.72]]}, {"site": "P", "mean": 4.28, "tensor": [[4.45, -0.29, 0.27], [-0.3, 4.48, -0.46], [0.86, 0.03, 3.93]]}, {"site": "O1", "mean": -1.81, "tensor": [[-1.37, 0.48, 0.53], [0.56, -1.92, -0.89], [0.46, -0.84, -2.14]]}, {"site": "O2", "mean": -2.23, "tensor": [[-1.44, 0.79, 0.2], [0.94, -3.33, -0.65], [0.41, -0.9, -1.94]]}, {"site": "O3", "mean": -2.2, "tensor": [[-1.48, -0.8, -0.83], [-0.91, -2.67, -1.58], [-0.73, -1.4, -2.46]]}, {"site": "O4", "mean": -1.98, "tensor": [[-1.38, -0.69, -0.15], [-0.81, -2.96, -0.25], [-0.35, -0.53, -1.61]]}]}, "ground_state": {"method": "r²SCAN+U", "program": "dft", "energy_above_hull_meV_per_atom": 0, "magnetic_order": "antiferromagnetic"}, "run_times": {"this_property": ["HSE06 single point (36 atoms, 2×2×2 k-mesh, spin-polarised): 40 s on 16 vCPUs (AMD EPYC).", "HSE06 DFPT permittivity and Born charges with their ground state (36 atoms, 2×2×2 k-mesh, further k-points of its own for the field's response, spin-polarised): 3.9 min on 32 vCPUs (AMD EPYC).", "Together these used 2.2 vCPU-hours."]}}